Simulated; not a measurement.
{"formula": "MnPtIrO6", "space_group": "P-31c", "property": "plasma frequency and Fermi velocity", "method": {"name": "r²SCAN+U (U = 1.7 eV on Mn)", "program": "The DFT code and BoltzTraP2 26.3.1", "known_error": "In our tests on 28 metals, its plasma frequencies missed the measured ones by 13% in the median and were mostly too high, most of all in the magnets Fe and FeSn, at 1.7 and 2.6 times the measured."}, "notes": ["BoltzTraP2 interpolated the bands from 884 irreducible k-points. The sums over the Fermi surface are at 300 K, without spin–orbit coupling. The plasma frequency is Drude's, unscreened. All electrons are taken to have one mean free path λ, which isn't calculated. Correlations that make electrons heavier are left out.", "These figures depend on the U, and this method can leave a real Mott insulator metallic.", "These are the figures of the magnetic order that is given, and can change much with that order.", "The remaining notes are on the crystal's structure and ground state.", "The magnetic orders were compared without spin–orbit coupling, which is strong on Ir, and can change which is lowest.", "r²SCAN+U can choose the wrong magnetic order, or give one to a crystal that really has none."], "caution": "Some of these results are doubtful; see the notes after them.", "structure": {"cell": {"a": 5.12, "c": 8.762}, "sites": [["Mn", "2b", 0, 0, 0], ["Pt", "2c", "1/3", "2/3", 0.25], ["Ir", "2d", "2/3", "1/3", 0.25], ["O", "12i", 0.0072, 0.3537, 0.629]], "relaxed_in": "r²SCAN+U (U = 1.7 eV on Mn)", "starting_structure": "a calculated one from the Alexandria database"}, "values": {"plasma_frequency_eV": 0.98, "rms_fermi_velocity_1e5_m_per_s": 1.23, "resistivity_times_mean_free_path_1e-16_ohm_m2": 72.2, "lowest_plasma_frequency_eV": 0.76, "highest_plasma_frequency_eV": 1.07, "resistivity_times_mean_free_path_along_best_axis_1e-16_ohm_m2": 65.0, "resistivity_times_mean_free_path_along_worst_axis_1e-16_ohm_m2": 92.8, "spin_polarisation_of_current_percent": 100}, "ground_state": {"method": "r²SCAN+U", "program": "dft", "energy_above_hull_meV_per_atom": 127, "magnetic_order": "ferrimagnetic"}, "notes_on_the_results": {"notes": ["The plasma frequency is 1.07 eV in the ab plane and 0.76 along c, with a root mean square of 0.98.", "The resistivity times λ is 65.0 × 10⁻¹⁶ Ω m² in the ab plane and 92.8 along c, with a harmonic mean of 72.2.", "The mean plasma frequency is 0.98 eV for the majority spin and 0.00 eV for the minority spin, which add in squares. In these sums the two spins have 0.27 and 0.00 states per eV and atom. With one relaxation time, the current's spin polarisation is 100%, in favour of the majority spin.", "In this method it has few carriers, whose number rests on a slight overlap of the bands, so these figures are only rough.", "The remaining notes are on the crystal's structure and ground state.", "The crystal comes out as a metal with its U, which suits insulators: a U favours moments, and an order of charges or orbitals that would open a gap can be missed."]}, "run_times": {"this_property": ["r²SCAN+U single point with band energies, 8 runs (18 atoms, 600 k-points, spin-polarised): from 14 s (bands at 62 k-points) to 98 s (bands at 442 k-points) on 16 vCPUs, summing to 5.8 min.", "BoltzTraP2, band interpolation and Boltzmann transport, 4 runs (18 atoms): from 3 s (9 bands, 62 irreducible k-points) to 8 s (10 bands, 884 irreducible k-points) on 4 vCPUs (Intel Xeon), summing to 23 s.", "Together these used 94 vCPU-minutes."]}}